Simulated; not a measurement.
{"formula": "C14H11Cl2NO", "space_group": "Cc", "property": "effective masses", "method": {"name": "r²SCAN+rVV10 without spin–orbit coupling or phonons, as the bare bands' conductivity masses, averaged over each edge's carriers at 300 K", "program": "The DFT code and BoltzTraP2 26.3.1", "known_error": "We have no test on crystals of molecules or on bands as narrow as its electrons', whose masses depend strongly on the functional, and whose real carriers often hop as small polarons."}, "notes": ["A carrier's mass is the harmonic mean over directions.", "The distance to the next band is the least at one k-point, among the states within 0.1 eV of the edge.", "A density-of-states mass gives the effective density of states at 300 K, and can lie under the conductivity mass where a band isn't parabolic.", "Values are capped at 50 mₑ. A heavier mass is only rough, and the interpolation's noise can make it far too light.", "Coordinates of k are in the reciprocal axes of the conventional cell.", "The remaining notes are on the crystal's structure and ground state.", "In a crystal of molecules, the gap in r²SCAN+rVV10 was typically 35 to 45% narrower than by G₀W₀ in our tests."], "values": {"electron_mass_mₑ": 9.6, "electron_masses_by_direction_mₑ": {"along c": 4.6, "along b": 11, "normal to the bc plane": "over 50"}, "electron_density_of_states_mass_mₑ": 7.5, "effective_density_of_conduction_states_at_300_K_per_cm3": 5.1e+20, "conduction_bottom_at": "zone-boundary point k = (0.5, 0.5, 0)", "distance_to_the_next_conduction_band_eV": 0.0, "hole_mass_mₑ": 2.8, "hole_masses_by_direction_mₑ": {"along c": 1.5, "along b": 2.5, "normal to the bc plane": "over 50"}, "hole_density_of_states_mass_mₑ": 3.3, "effective_density_of_valence_states_at_300_K_per_cm3": 1.5e+20, "valence_top_at": "zone-boundary point k = (1, 0, 0)", "distance_to_the_next_valence_band_eV": 0.19}, "structure": {"cell": {"a": 22.365, "b": 5.834, "c": 9.52, "beta": 103.54}, "sites": [["C", "4a", 0, 0.0018, 0], ["C", "4a", 0.0248, 0.3232, 0.8653], ["C", "4a", 0.0425, 0.1572, 0.9722], ["C", "4a", 0.1097, 0.4128, 0.4487], ["C", "4a", 0.1481, 0.0948, 0.3147], ["C", "4a", 0.1605, 0.2858, 0.4048], ["C", "4a", 0.195, 0.0347, 0.7819], ["C", "4a", 0.2217, 0.3482, 0.4601], ["C", "4a", 0.2553, 0.0328, 0.3394], ["C", "4a", 0.2696, 0.2242, 0.4273], ["C", "4a", 0.4226, 0.3289, 0.3094], ["C", "4a", 0.4396, 0.4898, 0.4192], ["C", "4a", 0.4457, 0.0079, 0.664], ["C", "4a", 0.4645, 0.1679, 0.2806], ["H", "4a", 0.0141, 0.1261, 0.5835], ["H", "4a", 0.0774, 0.4902, 0.7391], ["H", "4a", 0.0901, 0.1515, 0.0321], ["H", "4a", 0.1006, 0.0435, 0.2727], ["H", "4a", 0.1844, 0.1862, 0.7149], ["H", "4a", 0.3169, 0.2758, 0.4697], ["H", "4a", 0.3757, 0.3253, 0.2447], ["H", "4a", 0.3977, -0.0145, 0.6081], ["H", "4a", 0.406, 0.3899, 0.9413], ["H", "4a", 0.4518, 0.1816, 0.7084], ["H", "4a", 0.4735, -0.002, 0.5835], ["O", "4a", 0.1062, 0.4133, 0.5761], ["N", "4a", 0.0698, 0.4799, 0.8406], ["Cl", "4a", 0.2394, 0.4142, 0.0711], ["Cl", "4a", 0.315, 0.1274, 0.8024]], "relaxed_in": "r²SCAN+rVV10", "starting_structure": "a measured one from the Crystallography Open Database"}, "ground_state": {"method": "r²SCAN+rVV10", "program": "dft", "energy_above_hull_meV_per_atom": 236, "magnetic_order": "none"}, "notes_on_the_results": {"notes": ["Electrons, whose edge lies at the zone-boundary point k = (0.5, 0.5, 0): 4.64 mₑ along c, 11.1 along b and 180 normal to the bc plane, with a harmonic mean of 9.64. Their density-of-states mass, with all bands and valleys, is 7.46 mₑ. At the edge's own wavevector, the next band lies 0.15 eV higher. Among the states within 0.1 eV of the edge, that vertical distance falls to zero.", "Holes, whose edge lies at the zone-boundary point k = (1, 0, 0): 1.46 mₑ along c, 2.55 along b and 130 normal to the bc plane, with a harmonic mean of 2.76. Their density-of-states mass, with all bands and valleys, is 3.26 mₑ. At the edge's own wavevector, the next band lies 0.31 eV lower. Among the states within 0.1 eV of the edge, that vertical distance falls to about 0.19 eV."]}, "run_times": {"this_property": ["r²SCAN+rVV10 single point with band energies, 6 runs (58 atoms, 16 k-points): from 13 s (bands at 1 k-point) to 3.9 min (bands at 320 k-points) on 16 vCPUs (Intel Xeon), summing to 10 min.", "BoltzTraP2, band interpolation and Boltzmann transport (58 atoms, 8 bands, 427 irreducible k-points): 4 s on 4 vCPUs (Intel Xeon).", "Together these used 2.7 vCPU-hours."]}}